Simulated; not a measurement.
{"formula": "C5H12BaCl2O11P2", "space_group": "C2/m", "property": "one free layer's structure and bands, and the energy to peel it off the crystal", "method": {"name": "r²SCAN+rVV10, with HSE06 for the gap that is marked so", "program": "dft", "known_error": "In our tests its exfoliation energies lay within the wide scatter of measurements for three crystals and 35% under the one measurement for a fourth, the gaps of 11 monolayers were on average a fifth narrower than tunnelling spectra give on a substrate (which itself narrows them), and the ionisation energies of three dichalcogenides were within 0.15 eV of the usual values on a substrate, so that with the narrow gaps their affinities came out 0.4 to 0.6 eV too large, while wide-gap BN's ionisation energy was 1.5 eV too small. Those tests were all without HSE06."}, "notes": ["Here k is in the reciprocal vectors of the layer's cell.", "The layer's values leave out spin–orbit coupling.", "The shortest contact between the crystal's layers is H–H.", "The layer was relaxed with about 14 Å of vacuum between its images, keeping its symmetry, and wasn't tested for distortions or unstable vibrations. Its cell is converged to about 0.3% by its stress, with any steps made between relaxations in fixed cells.", "The space group and the ground state are the bulk crystal's, as are the sizes of the errors in the later notes, though their warnings about the method hold for the layer too.", "The remaining notes are on the crystal's structure and ground state.", "The gap in r²SCAN+rVV10 is typically 20 to 30% too narrow, by our tests."], "caution": "Some of these results are doubtful; see the notes after them.", "structure": {"free_layer": {"layer_group_in_its_standard_setting": "c2/m11", "cell": {"a": 7.509, "b": 8.699, "gamma": 115.57}, "columns": ["element", "x", "y", "height_Å"], "atoms": [["Ba", 0.766, 0.532, -0.702], ["Ba", 0.234, 0.468, 0.702], ["H", 0.6309, 0.2619, -6.062], ["H", 0.0968, 0.1935, -5.678], ["H", 0.5965, 0.4264, -5.181], ["H", 0.8299, 0.4264, -5.181], ["H", 0.1363, 0.04, -4.681], ["H", 0.9037, 0.04, -4.681], ["H", 0.0403, 0.8731, -2.368], ["H", 0.8328, 0.8731, -2.368], ["H", 0.3453, 0.1616, -0.991], ["H", 0.8163, 0.1616, -0.991], ["H", 0.2154, 0.83, -0.535], ["H", 0.6146, 0.83, -0.535], ["H", 0.3854, 0.17, 0.535], ["H", 0.7846, 0.17, 0.535], ["H", 0.1837, 0.8384, 0.991], ["H", 0.6547, 0.8384, 0.991], ["H", 0.1672, 0.1269, 2.368], ["H", 0.9597, 0.1269, 2.368], ["H", 0.0963, 0.96, 4.681], ["H", 0.8637, 0.96, 4.681], ["H", 0.1701, 0.5736, 5.181], ["H", 0.4035, 0.5736, 5.181], ["H", 0.9033, 0.8065, 5.678], ["H", 0.3691, 0.7381, 6.062], ["C", 0.6717, 0.3435, -5.185], ["C", 0.0615, 0.1231, -4.742], ["C", 0.6219, 0.2437, -3.917], ["C", 0.3704, 0.7409, -3.82], ["C", 0.1191, 0.2382, -3.554], ["C", 0.8809, 0.7619, 3.554], ["C", 0.6296, 0.2591, 3.82], ["C", 0.3781, 0.7563, 3.917], ["C", 0.9385, 0.8769, 4.742], ["C", 0.3283, 0.6565, 5.185], ["P", 0.4706, 0.9413, -2.82], ["P", 0.2754, 0.5507, -2.707], ["P", 0.7246, 0.4493, 2.707], ["P", 0.5294, 0.0587, 2.82], ["O", 0.5366, 0.0732, -4.117], ["O", 0.2031, 0.4062, -3.906], ["O", 0.6523, 0.3047, -2.808], ["O", 0.0963, 0.1927, -2.404], ["O", 0.8996, 0.7992, -2.385], ["O", 0.3066, 0.9565, -2.086], ["O", 0.6499, 0.9565, -2.086], ["O", 0.1023, 0.5452, -1.952], ["O", 0.4429, 0.5452, -1.952], ["O", 0.3911, 0.24, -0.241], ["O", 0.8489, 0.24, -0.241], ["O", 0.1511, 0.76, 0.241], ["O", 0.6089, 0.76, 0.241], ["O", 0.5571, 0.4548, 1.952], ["O", 0.8977, 0.4548, 1.952], ["O", 0.3501, 0.0435, 2.086], ["O", 0.6934, 0.0435, 2.086], ["O", 0.1004, 0.2008, 2.385], ["O", 0.9037, 0.8073, 2.404], ["O", 0.3477, 0.6953, 2.808], ["O", 0.7969, 0.5938, 3.906], ["O", 0.4634, 0.9268, 4.117], ["Cl", 0.1731, 0.7363, -4.847], ["Cl", 0.5632, 0.7363, -4.847], ["Cl", 0.4368, 0.2637, 4.847], ["Cl", 0.8269, 0.2637, 4.847]], "relaxed_in": "r²SCAN+rVV10"}, "bulk_crystal": {"cell": {"a": 15.695, "b": 7.509, "c": 14.312, "beta": 118.8}, "sites": [["Ba", "4i", 0.2094, 0, 0.4446], ["H", "4i", 0.1536, 0, 0.0195], ["H", "4i", 0.294, 0, 0.9522], ["H", "8j", 0.0193, 0.1038, 0.6896], ["H", "8j", 0.066, 0.3004, 0.457], ["H", "8j", 0.1056, 0.117, 0.0932], ["H", "8j", 0.1155, 0.2646, 0.5788], ["H", "8j", 0.1826, 0.1165, 0.8714], ["C", "4i", 0.1461, 0, 0.0911], ["C", "4i", 0.2266, 0, 0.8771], ["C", "4i", 0.2433, 0, 0.7829], ["C", "4i", 0.2419, 0, 0.1902], ["C", "4i", 0.4959, 0, 0.1955], ["P", "4i", 0.37, 0, 0.716], ["P", "4i", 0.4306, 0, 0.275], ["O", "4i", 0.0169, 0, 0.3085], ["O", "4i", 0.1808, 0, 0.6909], ["O", "4i", 0.2525, 0, 0.2795], ["O", "4i", 0.3188, 0, 0.1718], ["O", "4i", 0.3398, 0, 0.8116], ["O", "8j", 0.0511, 0.3282, 0.6665], ["O", "8j", 0.1282, 0.271, 0.5188], ["O", "8j", 0.159, 0.3296, 0.3441], ["Cl", "8j", 0.0379, 0.3053, 0.8867]], "relaxed_in": "r²SCAN+rVV10", "starting_structure": "a measured one from the Crystallography Open Database"}}, "values": {"exfoliation_energy_meV_per_Å2": 10.9, "exfoliation_energy_meV_per_atom": 10, "layer_band_gap_eV": 4.84, "layer_gap_is_direct": null, "layer_least_direct_gap_eV": 4.85, "layer_least_direct_gap_at": "Γ", "layer_band_gap_hse06_eV": 6.0, "layer_ionisation_energy_eV": 6.5, "layer_electron_affinity_eV": 1.66, "layer_magnetic_order": "none", "layer_thickness_between_outermost_nuclei_Å": 12.12, "layer_strain_when_freed_percent": 0.0, "layer_spacing_in_the_crystal_Å": 12.54, "shortest_contact_between_layers_Å": 2.53}, "ground_state": {"method": "r²SCAN+rVV10", "program": "dft", "energy_above_hull_meV_per_atom": 195, "magnetic_order": "none"}, "notes_on_the_results": {"notes": ["The layer's gap comes out indirect, with its valence top at a point near k = (0.47, −0.23) and its conduction bottom at Γ, but by under 0.1 eV, too little for the method to settle.", "In HSE06, by the DFT code, at the same positions and without spin–orbit coupling, the layer's gap is 6.00 eV, direct or nearly so. The crystal's gap in HSE06 is 5.96 eV."]}, "run_times": {"this_property": ["r²SCAN+rVV10 single point, 12 runs (66 atoms): from 8 s to 19 s (both of those: 3×3×3 k-mesh) on 16 vCPUs (AMD EPYC), summing to 2.9 min.", "r²SCAN+rVV10 relaxation in a fixed cell, 6 runs (66 atoms): from 33 s (3×3×3 k-mesh, 8 steps) to 70 s (3×3×3 k-mesh, 16 steps) on 16 vCPUs (AMD EPYC), summing to 4.2 min.", "r²SCAN+rVV10 single point with band energies, 2 runs (66 atoms, 9 k-points, cell with vacuum): 34 s (bands at 19 k-points) and 45 s (bands at 32 k-points) on 16 vCPUs (AMD EPYC).", "HSE06 single point with band energies, 2 runs (66 atoms, bands at 2 k-points): 38 s (12 k-points) and 57 s (9 k-points, cell with vacuum) on 32 vCPUs (AMD EPYC).", "Together these used 3.1 vCPU-hours."]}}